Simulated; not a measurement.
{"formula": "C18H12AuS12", "space_group": "P-1", "property": "orbital make-up of the electronic states", "method": {"name": "r²SCAN+rVV10, with Löwdin's projections of the states", "program": "our DFT code", "known_error": "In our tests on 61 crystals, our DFT code and VASP agreed within 0.05 eV on a centre and 1 point on a share nine times in ten, but another choice of orbitals often changes a share by 10 to 60% of itself, and typically moves a centre by 0.1 eV, or by 0.3 for an early metal's d and 0.7 for a metal's p."}, "notes": ["Our DFT code projects the states on free atoms' orbitals, made orthogonal by Löwdin's method, and our own script averages over energy, so counts and shares are approximate.", "A shell's centre is the mean energy of the middle 80% of its filled states, over all its element's atoms, and its marks are the means around their 10% and 90% points. Its count includes its share of the bonds, so a formally empty shell has one too.", "Energies are from the Fermi level, and states are counted down to −12 eV, or −17 for C 2p and S 3p. A shell may have gaps between its marks, so its centre is a mean and needn't be a level. Weight in a distant band can pull a mark far out, and the centre too.", "Densities of states are of both spins, and are converged to about 5%, except beside narrow peaks and in dips. Those at the Fermi level are averaged over about 0.1 eV, so beside a steep edge they take in its tail.", "The rest of the states lies in shells that aren't named, such as most elements' outer s, or in no orbital, as between the atoms. Most metals' empty p shells aren't projected on, so their neighbours' counts and shares take in part of that weight.", "These states are calculated without spin–orbit coupling, which would split Au 5d.", "The remaining notes are on the crystal's structure and ground state.", "Without a U, r²SCAN+rVV10 can turn an insulating salt or complex with moments into a metal."], "caution": "The crystal's structure or ground state is in some doubt; see the notes after the results.", "structure": {"cell": {"a": 6.363, "b": 7.296, "c": 12.103, "alpha": 89.47, "beta": 83.35, "gamma": 76.66}, "sites": [["Au", "1a", 0, 0, 0], ["C", "2i", 0.107, 0.8848, 0.7442], ["C", "2i", 0.107, 0.4168, 0.8142], ["C", "2i", 0.2348, 0.4558, 0.9102], ["C", "2i", 0.2812, 0.3673, 0.7185], ["C", "2i", 0.3076, 0.8861, 0.7733], ["C", "2i", 0.3707, 0.7844, 0.566], ["C", "2i", 0.4608, 0.7259, 0.4602], ["C", "2i", 0.4794, 0.4217, 0.8642], ["C", "2i", 0.4798, 0.369, 0.7456], ["H", "2i", 0.0269, 0.3002, 0.8329], ["H", "2i", 0.0199, 0.4599, 0.2027], ["H", "2i", 0.1741, 0.6009, 0.9408], ["H", "2i", 0.2135, 0.3632, 0.9799], ["H", "2i", 0.4193, 0.6913, 0.0923], ["H", "2i", 0.4572, 0.4519, 0.128], ["S", "2i", 0.0933, 0.825, 0.6069], ["S", "2i", 0.1328, 0.0593, 0.1669], ["S", "2i", 0.261, 0.3089, 0.5825], ["S", "2i", 0.3035, 0.6879, 0.3577], ["S", "2i", 0.3568, 0.9421, 0.905], ["S", "2i", 0.4746, 0.1734, 0.3316]], "relaxed_in": "r²SCAN+rVV10", "starting_structure": "a measured one from the Crystallography Open Database"}, "values": {"filled_shells": {"Au 5d": {"electrons_per_atom": 9.2, "centre_eV": -5.67, "lower_mark_eV": -7.7, "upper_mark_eV": -3.9}, "C 2p": {"electrons_per_atom": 3.0, "centre_eV": null, "lower_mark_eV": null, "upper_mark_eV": -3.3}, "H 1s": {"electrons_per_atom": 0.7, "centre_eV": -6.5, "lower_mark_eV": -10.6, "upper_mark_eV": -3.6}, "S 3p": {"electrons_per_atom": 4.0, "centre_eV": -5.05, "lower_mark_eV": -9.3, "upper_mark_eV": -1.9}}, "states_at_the_fermi_level_per_eV_per_atom": 0.15, "mean_states_per_eV_per_atom_in_ranges_from_the_fermi_level": {"−1.5 to 0 eV": 0.092, "−0.3 to 0 eV": 0.1, "0 to 0.3 eV": 0.17, "0 to 1.5 eV": 0.047}, "shares_at_the_fermi_level_percent": {"S 3p": 60, "C 2p": 25, "Au 5d": 9, "H 1s": 1, "the rest": 6}, "states_at_the_fermi_level_per_eV_per_atom_of_its_element": {"Au 5d": 0.56, "C 2p": 0.085, "H 1s": 0.004, "S 3p": 0.31}}, "ground_state": {"method": "r²SCAN+rVV10", "program": "our DFT code", "energy_above_hull_meV_per_atom": 200, "magnetic_order": "ferromagnetic", "kind_of_order_is_decided_in_this_method": false}, "notes_on_the_results": {"notes": ["Part of C 2p lies far down, among the s bands, which pull its lower mark down to −13.2 eV, and can pull its centre too, which comes out at −7.07 eV, so neither is given as a value.", "Within 1.5 eV of the Fermi level the density of states, per eV and atom and averaged over about 0.1 eV, is highest (0.17) at +0.15 eV. It stays above half of that from −0.18 to +0.42 eV. Unaveraged, it is under 0.002, as in a gap or a very light band, from about +0.53 to +1.63 eV.", "The remaining notes are on the crystal's structure and ground state.", "The magnetic order is undecided, since no order with opposed spins was tried. DFT often gives a metal weak moments that the real one lacks, so this one's may not be real.", "The ground state's Fermi level lies about 0.5 eV below a gap of about 1.1 eV, with 3 holes between them for every 43 atoms."]}, "run_times": {"this_property": ["Our DFT code, r²SCAN+rVV10 single point with density of states (43 atoms, 90 k-points, 660-point k-mesh for the density of states, spin-polarised): 6.0 min on 16 vCPUs (AMD EPYC)."]}}